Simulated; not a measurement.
{"formula": "CuGa3As2Te2", "space_group": "P-4m2", "property": "electronic permittivity and Born charges", "method": {"name": "HSE06 perturbation theory, with the ions held, on the structure from r²SCAN+rVV10", "program": "dft", "known_error": "In our tests of HSE06 on 19 crystals without moments, the electronic permittivity was typically 2% from the measured one, and at worst 35% too low."}, "notes": ["The structure's stability wasn't tested in HSE06.", "The remaining notes are on the crystal's structure and ground state.", "The ground state's two gaps alone don't show whether spin–orbit coupling has inverted the bands.", "r²SCAN+rVV10 puts Cu's and Ag's filled d levels too high, so such a compound's gap is typically 0.6 to 1.1 eV too narrow, and can close.", "With spin–orbit coupling a gap in r²SCAN+rVV10 is usually too narrow, unless the bands are inverted, so it needn't be nearer the real one than the gap without."], "caution": "Some of these results are doubtful; see the notes after them.", "structure": {"cell": {"a": 4.098, "c": 11.733}, "sites": [["Cu", "1a", 0, 0, 0], ["Ga", "1d", 0, 0, 0.5], ["Ga", "2f", 0.5, 0.5, 0.2653], ["As", "2g", 0, 0.5, 0.3822], ["Te", "2g", 0, 0.5, 0.8742]], "relaxed_in": "r²SCAN+rVV10", "starting_structure": "a calculated one, made by putting other elements into a structure from the Materials Project or the Crystallography Open Database and relaxing it with the learned potential PET-OMat"}, "values": {"electronic_permittivity": null, "refractive_index": null, "principal_refractive_indices": null, "birefringence": null, "reflectance_below_the_gap": null, "electronic_polarisability_Å3_per_formula_unit": null, "electronic_permittivity_tensor": null, "born_charges_e": null}, "ground_state": {"method": "r²SCAN+rVV10", "program": "dft", "energy_above_hull_meV_per_atom": 16, "magnetic_order": "none"}, "notes_on_the_results": {"notes": ["The numbers that follow are only as calculated, and are too unsure to count as results. The response to a field didn't converge with the k-points of our usual mesh, and no finer one was run.", "Electronic permittivity ε∞, with the ions held: 9.60 in the plane of a and b and 9.79 along c, with a mean of 9.67. Well below the gap and above the vibrations, the mean gives a refractive index of 3.109, and the birefringence is 0.031, with the higher index for a field along c.", "Born charges in e, as means over directions: Cu +0.73, Ga1 +2.14, Ga2 +2.36, As −2.19 (principal values −2.44, −2.21 and −1.93), Te −1.61 (principal values −2.12, −1.65 and −1.05).", "Where the gap without exact exchange is narrow or closed, as it is here, HSE06's electronic permittivity can be far off.", "Spin–orbit coupling may invert the bands, and these values, which leave it out, could then be far off."]}, "run_times": {"this_property": ["HSE06 single point (8 atoms, 50 k-points): 12 s on 16 vCPUs (AMD EPYC).", "HSE06 DFPT permittivity and Born charges with their ground state (8 atoms, 50 k-points): 4.8 min on 16 vCPUs (AMD EPYC).", "Together these used 81 vCPU-minutes."]}}